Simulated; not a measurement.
{"formula": "Fe(H3PO4)2(H2PO4)2", "space_group": "P-1", "property": "relaxed structure and formation energy", "method": {"name": "r²SCAN+U+rVV10 (U = 2.5 eV on Fe)", "program": "dft", "known_error": "On molecular and organic crystals with hydrogen in our tests, none with a Hubbard U, it put 14 formation energies 0.1 eV per atom below their measured enthalpies, and made volumes 5% too small, on average. Its competing phases and elements may have used any of our builds. Put on one zero, their energies agreed within 0.13 meV per atom in nine of ten, but about one magnetic run in fifty ended in another state."}, "notes": ["A learned potential took the relaxation's first steps, and DFT finished it. No distortion of lower symmetry was looked for, except any that an order of spins or orbitals brings, so the crystal may be unstable against one.", "The hull is built from a list of measured and predicted phases of these elements, in the same method. Most of those were relaxed by a learned potential and then loosely by DFT, which in a few left the potential's cell as it was.", "The energies of the metals with a U, and of O₂, F₂ and Cl₂, each have a shift that is fitted to measured formation enthalpies.", "The formation energy leaves out zero-point energy, which matters with so much hydrogen.", "A label such as H1 counts that element's sites, in the structure's order.", "The formation energy is relative to Fe's fitted energy, H₂ molecules, black P (measured enthalpies usually start from red P or else from white P, which lies higher) and O₂'s fitted energy.", "Our list of phases has no other structure of this formula, so none was compared.", "In our tests on oxides, the gap in r²SCAN with a U missed measured ones by 0.5 eV on average, and was about as often too wide as too narrow.", "r²SCAN+U+rVV10 can choose the wrong magnetic order, or give one to a crystal that really has none."], "caution": "Some of these results are doubtful; see the notes after them.", "structure": {"cell": {"a": 5.269, "b": 7.135, "c": 7.993, "alpha": 100.25, "beta": 97.14, "gamma": 92.13}, "sites": [["Fe", "1a", 0, 0, 0], ["H", "2i", 0.0119, 0.6331, 0.7539], ["H", "2i", 0.2347, 0.1339, 0.5787], ["H", "2i", 0.3418, 0.3208, 0.9625], ["H", "2i", 0.3648, 0.9116, 0.2663], ["H", "2i", 0.4001, 0.42, 0.362], ["P", "2i", 0.0477, 0.3269, 0.7488], ["P", "2i", 0.4329, 0.8269, 0.7697], ["O", "2i", 0.0958, 0.4941, 0.2816], ["O", "2i", 0.1131, 0.2337, 0.5675], ["O", "2i", 0.1134, 0.8093, 0.1782], ["O", "2i", 0.1613, 0.8212, 0.8146], ["O", "2i", 0.2996, 0.3982, 0.8697], ["O", "2i", 0.3547, 0.1692, 0.0836], ["O", "2i", 0.4428, 0.6487, 0.6247], ["O", "2i", 0.4694, 0.0084, 0.6865]], "relaxed_in": "r²SCAN+U+rVV10 (U = 2.5 eV on Fe)", "before_relaxation": {"source": "a guess, made by putting other elements into another crystal's structure, and relaxing or resizing it with learned potentials", "space_group": "P-1", "cell": {"a": 5.347, "b": 7.222, "c": 8.487, "alpha": 99.83, "beta": 98.3, "gamma": 92.19}, "sites": [["Fe", "1a", 0, 0, 0], ["H", "2i", 0.0143, 0.6238, 0.766], ["H", "2i", 0.2279, 0.1336, 0.6], ["H", "2i", 0.3368, 0.3121, 0.9657], ["H", "2i", 0.3693, 0.9158, 0.2587], ["H", "2i", 0.405, 0.417, 0.336], ["P", "2i", 0.0462, 0.3212, 0.7613], ["P", "2i", 0.4335, 0.8288, 0.7825], ["O", "2i", 0.0933, 0.4994, 0.2662], ["O", "2i", 0.1075, 0.2326, 0.591], ["O", "2i", 0.1149, 0.8136, 0.1727], ["O", "2i", 0.1702, 0.8231, 0.8291], ["O", "2i", 0.2959, 0.3887, 0.8768], ["O", "2i", 0.3483, 0.1637, 0.0813], ["O", "2i", 0.4394, 0.6499, 0.6502], ["O", "2i", 0.4654, 0.005, 0.6987]]}}, "values": {"formation_energy_eV_per_atom": -1.747, "energy_above_hull_meV_per_atom": 0, "band_gap_eV": 3.74, "gap_is_direct": true, "least_direct_gap_eV": 3.74, "density_g_per_cm3": 2.53, "volume_Å3_per_atom": 9.45, "magnetic_order": "ferromagnetic", "kind_of_order_is_decided_in_this_method": false, "net_moment_μB_per_formula_unit": 4.0, "dimensions_of_bonding": 1, "is_polar": false, "nearest_neighbours_Å": {"H–O": 0.98, "P–O": 1.51, "Fe–O": 2.07}, "neighbours": {"Fe": "6 O (2 at 2.07, 2 at 2.15 and 2 at 2.19 Å) [FeO₆ octahedron]", "H1, H3 and H4": "1 O at 1.01 to 1.03 Å, facing 1 O at 1.50 to 1.57 Å (O–H···O 167 to 177°)", "H2 and H5": "1 O at 0.98 Å, facing 1 O at 1.78 to 1.79 Å (O–H···O 156 to 163°)", "P1 and P2": "4 O at 1.51 to 1.57 Å", "O1, O2, O5, O7 and O8": "1 H at 0.98 to 1.03 Å and 1 P at 1.55 to 1.57 Å", "O3 and O6": "1 P at 1.51 Å and 1 Fe at 2.15 to 2.19 Å (P–O–Fe 130 to 133°)", "O4": "1 H at 1.50 Å (bonded to another atom), 1 P at 1.52 Å and 1 Fe at 2.07 Å (P–O–Fe 129°)"}, "lowest_mixture_of_other_formulas": [{"formula": "(H3PO4)2·H2O", "space_group": "P2_1/c", "share_of_atoms": 0.613, "formation_energy_eV_per_atom": -1.584, "structure_is_from": "the Materials Project"}, {"formula": "FeH2P2O7", "space_group": "C2/c", "share_of_atoms": 0.387, "formation_energy_eV_per_atom": -2.002, "structure_is_by_analogy": true}], "energy_above_that_mixture_meV_per_atom": -2}, "notes_on_the_results": {"notes": ["Another state ties with parallel spins, which are shown by convention.", "The lowest orders that were compared lie within 1 meV per magnetic atom of each other, so in this method the crystal would order only below about 10 K, if at all, unless other pairs of spins couple more strongly.", "Through its 6 O, Fe shares corners with 6 P. Through its 4 O, P1 shares a corner with 1 Fe. Through its 4 O, P2 shares corners with 2 Fe.", "The strongest bonds, judged by their lengths, form chains, and the shortest contact between those is H–O at 1.50 Å. Between atoms other than H it is O–O at 2.53 Å.", "The relaxed crystal is itself among the listed phases, one built by analogy with a form of CoH₁₀P₄O₁₆.", "The magnetic order is undecided, since the lowest states are too close to rank with confidence.", "Occupations of the d shells' natural orbitals, out of 1 for each spin, with U = 2.5 eV on Fe: Fe, majority 1.00 × 3, 0.99 × 2 and minority 0.99, 0.10, 0.07, 0.03, 0.02.", "The electrons with a U may settle in several states, and this is the lowest that a search found in this cell.", "The band gap is direct, at the zone-boundary point k = (0.5, 0, −0.5). Both edges of the gap belong to the minority spin. The valence bands are as high at the zone-boundary point k = (0, 0.5, −0.5), to within 0.01 eV. Here k is in the reciprocal axes of the conventional cell."]}, "run_times": {"relaxation_and_ground_state": ["The learned potential PET-OMat, first guess at the structure, which DFT may not use (31 atoms): 11 s on 4 vCPUs (AMD EPYC).", "r²SCAN+U+rVV10 single point, 19 runs: from 3 s (31 atoms, 36 k-points, light settings) to 34 s (62 atoms, 24 k-points, spin-polarised, light settings) on 16 vCPUs, summing to 5.0 min.", "r²SCAN+U+rVV10 search for the lowest filling of the orbitals, 2 runs (31 atoms, 12 k-points, spin-polarised, light settings): 14 to 15 s each on 16 vCPUs (Intel Xeon).", "r²SCAN+U+rVV10 relaxation, 5 runs (spin-polarised): from 27 s (31 atoms, 36 k-points, 2 steps) to 71 s (31 atoms, 150 k-points, 2 steps) on 16 vCPUs, summing to 4.5 min.", "r²SCAN+U+rVV10 single point with band energies, 2 runs (31 atoms, 150 k-points, spin-polarised): 51 s (bands at 130 k-points) and 51 s (bands at 45 k-points) on 16 vCPUs (Intel Xeon).", "Together these used 3.1 vCPU-hours."]}}